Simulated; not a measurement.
{"formula": "ZnSiO3", "space_group": "R-3", "property": "lattice thermal conductivity", "of": {"temperature_K": 300}, "method": {"name": "the phonons' Boltzmann equation with three-phonon, four-phonon and isotope scattering, and wave-like tunnelling between branches, on forces from r²SCAN", "program": "The DFT code, phono3py 4.13 and FourPhonon 1.3, with our own scripts for the force constants", "known_error": "In our test of r²SCAN near 300 K on 44 crystals that are bonded in three dimensions, it lay typically 13% above single crystals' measured values and 50% above polycrystals', and one in ten was off by a factor of 2."}, "notes": ["The crystal is taken as perfectly ordered, and any mixing of its elements on one kind of site, as in a solid solution, would usually lower the conductivity, and greatly if their masses differ widely.", "The conductivity is a mean over directions, for the perfect lattice as it is at 0 K, whether or not that survives to this temperature.", "The force constants were fitted to the forces in 142 randomly displaced supercells, with Born charges found by perturbation theory with r²SCAN.", "The strongest bonds set the cubic forces' share, which says little of a loosely held atom.", "The carriers' medians are weighted by the heat that each mode carries, and that of the free path needn't be the product of the other two. These medians follow whichever modes still carry the heat, so more scattering can raise them.", "Branches are counted from the lowest at each wavevector.", "The phonons' mesh has 1,089 wavevectors, and a listed mode's share of the heat is that of all its equivalent wavevectors together. The modes nearest Γ also stand for the longer waves that the mesh misses, so their shares, and those of the lowest frequencies, depend on the mesh.", "Tunnelling between branches is in the conductivity, and is left out of the shares of the heat and of the medians.", "The grains' walls are taken to scatter every phonon. The values by axis within one grain have the bulk crystal's tunnelling.", "Wavevectors q are in the reciprocal axes of the conventional cell.", "The remaining notes are on the crystal's structure and ground state.", "The gap in r²SCAN is typically 20 to 30% too narrow, by our tests."], "values": {"conductivity_W_per_m_K": 13, "conductivity_by_axis_W_per_m_K": {"a": 15, "b": 15, "c": 8.5}, "isotopically_pure_conductivity_W_per_m_K": 13, "conductivity_in_100_nm_grains_W_per_m_K": 8.1, "conductivity_by_axis_within_one_100_nm_grain_W_per_m_K": {"a": 9.5, "b": 9.5, "c": 5.4}, "frequency_below_which_heat_is_carried_in_100_nm_grains_cm-1": {"50%": 115, "90%": 448}, "percent_of_heat_by_the_lowest_three_branches_in_100_nm_grains": 62, "lattice_thermal_diffusivity_mm2_per_s": 4.1, "isochoric_heat_capacity_MJ_per_m3_K": 3.07, "heat_carriers": {"median_free_path_nm": 48, "median_speed_km_per_s": 4.5, "median_lifetime_ps": 9.4, "percent_of_heat_capacity_that_carries_half_the_heat": 0.82}, "frequency_below_which_heat_is_carried_cm-1": {"50%": 82, "90%": 354}, "percent_of_heat_by_frequency_cm-1": {"0 to 50": 13, "50 to 100": 47, "100 to 150": 16, "150 to 200": 7, "200 to 250": 4, "250 to 300": 2, "300 to 350": 2, "350 to 400": 2, "400 to 450": 2, "450 to 500": 2, "over 500": 5}, "percent_of_heat_by_branch": {"1": 22, "2": 33, "3": 20, "4": 3, "5": 3, "6": 3, "7 to 30": 16}, "modes_that_carry_the_most_heat": [{"branch": 3, "at": "q = (1/11, 0, 0)", "equivalent_wavevectors": 6, "frequency_cm-1": 68, "speed_km_per_s": 8.9, "lifetime_ps": 31, "percent_of_heat": 8.5}, {"branch": 2, "at": "q = (1/11, 0, 0)", "equivalent_wavevectors": 6, "frequency_cm-1": 38, "speed_km_per_s": 5.2, "lifetime_ps": 70, "percent_of_heat": 6.5}, {"branch": 2, "at": "q = (1/11, 0, 1/3)", "equivalent_wavevectors": 6, "frequency_cm-1": 55, "speed_km_per_s": 5.1, "lifetime_ps": 41, "percent_of_heat": 3.5}, {"branch": 2, "at": "q = (0, 1/11, 1/3)", "equivalent_wavevectors": 6, "frequency_cm-1": 55, "speed_km_per_s": 4.8, "lifetime_ps": 44, "percent_of_heat": 3.5}, {"branch": 3, "at": "q = (1/11, 0, 1/3)", "equivalent_wavevectors": 6, "frequency_cm-1": 82, "speed_km_per_s": 7.6, "lifetime_ps": 11, "percent_of_heat": 2.2}, {"branch": 1, "at": "q = (0, 1/11, 1/3)", "equivalent_wavevectors": 6, "frequency_cm-1": 49, "speed_km_per_s": 5.1, "lifetime_ps": 25, "percent_of_heat": 2.1}, {"branch": 3, "at": "q = (0, 0, 1/3)", "equivalent_wavevectors": 2, "frequency_cm-1": 63, "speed_km_per_s": 7.7, "lifetime_ps": 20, "percent_of_heat": 1.7}, {"branch": 2, "at": "q = (1/11, 1/11, 0)", "equivalent_wavevectors": 6, "frequency_cm-1": 66, "speed_km_per_s": 4.9, "lifetime_ps": 24, "percent_of_heat": 1.6}], "heat_capacity_weighted_anharmonic_linewidth_percent_of_frequency": 1.4, "cubic_forces_at_classical_thermal_displacements_percent_of_harmonic": 11, "four_phonon_percent_of_heat_carrying_phonons_scattering": 7, "tunnelling_percent_of_conductivity": 4}, "structure": {"cell": {"a": 4.748, "c": 13.774}, "sites": [["Zn", "6c", 0, 0, 0.132], ["Si", "6c", 0, 0, 0.3397], ["O", "18f", 0.0091, 0.3816, 0.9281]], "relaxed_in": "r²SCAN", "starting_structure": "a calculated one from the Open Quantum Materials Database"}, "ground_state": {"method": "r²SCAN", "program": "dft", "energy_above_hull_meV_per_atom": 115, "magnetic_order": "none"}, "notes_on_the_results": {"notes": ["The conductivity would be 8% higher without four-phonon scattering, and 1% lower in the relaxation-time approximation.", "Our own correction for the longest sound waves, which phono3py's mesh samples poorly, gives 13% of the conductivity.", "Tunnelling isn't calculated again for the mean values without four-phonon scattering, with one isotope of each element and in grains, but is held at 0.45 W/(m K).", "By the fitted force constants, the lowest optical mode at Γ is 147 cm⁻¹, moving the atoms mostly along c, with 98% of its kinetic energy on Zn; and the lowest mode of the waves that double the cell, at q = (0, 0, 3/2), is 73 cm⁻¹, moving the atoms mostly perpendicular to c, with 40% of its kinetic energy on O, 35% on Zn and 26% on Si.", "A separate calculation of its harmonic spectrum, by frozen waves, found no imaginary mode at its own wavevectors.", "The remaining notes are on the crystal's structure and ground state.", "Another structure of this formula, a measured one (COD 2106565) in space group C2/c, lies 88 meV per atom below the crystal."]}, "run_times": {"this_property": ["Drawing of randomly displaced supercells: 2 s on 4 vCPUs (AMD EPYC).", "r²SCAN single point, 144 runs: from 6 s (30 atoms, 12 k-points) to 24 s (50 atoms, 12 k-points) on 4 vCPUs (AMD EPYC), summing to 32 min.", "r²SCAN single point, 2 runs (50 atoms, 16 k-points): 8 to 9 s each on 16 vCPUs (AMD EPYC).", "r²SCAN DFPT permittivity and Born charges with their ground state (10 atoms, 100 k-points, further k-points of its own for the field's response): 5 s on 16 vCPUs (AMD EPYC).", "phono3py and FourPhonon, phonon Boltzmann transport with three-phonon scattering and randomly sampled four-phonon processes, after a fit of force constants to given forces (10 atoms, 1,089 three-phonon q-points): 3.6 min on 16 vCPUs (Intel Xeon).", "Together these used 3.2 vCPU-hours."]}}